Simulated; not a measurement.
{"formula": "HfZr5", "space_group": "Cmmm", "property": "relaxed structure and formation energy", "method": {"name": "r²SCAN", "program": "dft", "known_error": "On alloys and other crystals with few anions or none in our tests, it missed measured formation enthalpies by 0.05 eV per atom and volumes by 1.5% on average. Its competing phases and elements may have used any of our builds. Put on one zero, their energies agreed within 0.13 meV per atom in nine of ten, but about one magnetic run in fifty ended in another state."}, "notes": ["A learned potential took the relaxation's first steps, and DFT finished it. No distortion of lower symmetry was looked for, except any that an order of spins or orbitals brings, so the crystal may be unstable against one.", "The values with spin–orbit coupling rest on a further run, with no atom moved. All the others leave it out.", "The hull is built from a list of measured and predicted phases of these elements, in the same method. Most of those were relaxed by a learned potential and then loosely by DFT, which in a few left the potential's cell as it was.", "In our tests the cohesive energies of 22 transition metals missed by 0.4 eV per atom on average, and a compound carries its elements' errors in proportion.", "The states at the Fermi level are averaged over about 0.1 eV.", "A label such as Zr1 counts that element's sites, in the structure's order.", "The formation energy is relative to hcp Hf and ω-Zr (lower in r²SCAN than its usual form)."], "structure": {"cell": {"a": 4.526, "b": 13.575, "c": 4.524}, "sites": [["Hf", "2a", 0, 0, 0], ["Zr", "2c", 0.5, 0, 0.5], ["Zr", "4i", 0, 0.335, 0], ["Zr", "4j", 0, 0.165, 0.5]], "relaxed_in": "r²SCAN", "before_relaxation": {"source": "a calculated one from the Alexandria database", "space_group": "Cmmm", "cell": {"a": 4.513, "b": 13.627, "c": 4.506}, "sites": [["Hf", "2a", 0, 0, 0], ["Zr", "2c", 0.5, 0, 0.5], ["Zr", "4i", 0, 0.3348, 0], ["Zr", "4j", 0, 0.1654, 0.5]]}}, "values": {"formation_energy_eV_per_atom": 0.072, "energy_above_hull_meV_per_atom": 87, "cohesive_energy_eV_per_atom": 5.73, "band_gap_eV": 0.0, "states_at_fermi_level_per_eV_per_atom": 1.43, "unenhanced_sommerfeld_coefficient_mJ_per_K2_per_mol_of_atoms": 3.37, "density_g_per_cm3": 7.58, "volume_Å3_per_atom": 23.16, "magnetic_order": "none", "formation_energy_with_spin_orbit_eV_per_atom": 0.07, "band_gap_with_spin_orbit_eV": 0.0, "states_at_fermi_level_with_spin_orbit_per_eV_per_atom": 1.44, "dimensions_of_bonding": 3, "is_polar": false, "nearest_neighbours_Å": {"Hf–Zr": 3.18, "Zr–Zr": 3.18}, "neighbours": {"Hf": "12 Zr (8 at 3.18 and 4 at 3.20 Å) [cuboctahedron]", "Zr1": "8 Zr at 3.18 Å and 4 Hf at 3.20 Å [cuboctahedron]", "Zr2": "10 Zr (2 at 3.18, 4 at 3.20 and 4 at 3.23 Å) and 2 Hf at 3.18 Å [cuboctahedron]", "Zr3": "2 Hf at 3.18 Å and 10 Zr (2 at 3.18, 4 at 3.20 and 4 at 3.23 Å) [cuboctahedron]"}, "lowest_mixture_of_other_formulas": [{"formula": "HfZr2", "space_group": "P6/mmm", "share_of_atoms": 0.5, "formation_energy_eV_per_atom": -0.03, "structure_is_from": "OQMD"}, {"formula": "Zr", "share_of_atoms": 0.5}], "energy_above_that_mixture_meV_per_atom": 87}, "notes_on_the_results": {"notes": ["Another structure of this formula, one from our own calculations in space group Pmmm, lies 87 meV per atom below the crystal. That structure has a formation energy of −0.015 eV per atom and 22.9 Å³ per atom, and is listed with 6 atoms in its primitive cell. On its own mesh of k-points, that structure's gap is zero in r²SCAN.", "No lower state came from starting with parallel or opposed spins."]}, "run_times": {"relaxation_and_ground_state": ["The learned potential PET-MAD, first guess at the structure, which DFT may not use (6 atoms): 8 s on 4 vCPUs (AMD EPYC).", "r²SCAN single point, 20 runs: from 7 s (6 atoms, 216 k-points, light settings) to 26 s (6 atoms, 216 k-points, spin-polarised, light settings) on 4 vCPUs (Intel Xeon), summing to 5.3 min.", "r²SCAN relaxation (6 atoms, 256 k-points, 4 steps): 16 s on 4 vCPUs (Intel Xeon).", "r²SCAN single point with band energies (6 atoms, 288 k-points, bands at 261 k-points): 6 s on 16 vCPUs (Intel Xeon).", "r²SCAN single point with density of states (6 atoms, 189 k-points, 1,512-point k-mesh for the density of states): 19 s on 4 vCPUs (Intel Xeon).", "r²SCAN+SOC single point with density of states (6 atoms, 189 k-points, 1,512-point k-mesh for the density of states): 22 s on 16 vCPUs (Intel Xeon).", "Together these used 32 vCPU-minutes."]}}